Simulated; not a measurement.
{"formula": "Lu2FeS4", "space_group": "Fd-3m", "property": "electric field gradients and quadrupole couplings", "method": {"name": "r²SCAN", "program": "dft", "known_error": "In our tests on 74 crystals, none a known magnet or with a U, 83 quadrupole couplings lay typically 10% from the measured ones, but small ones can be far off, and in four salts with nearly degenerate d orbitals Fe's Mössbauer splittings were mostly 1.6 to 3 times too large."}, "notes": ["The gradients are for atoms at rest. Vzz is the tensor's principal value of largest size. A coupling is the size of eQVzz/h, for the isotope's tabulated quadrupole moment Q (Stone, IAEA, INDC(NDS)-0833, 2021).", "Spin–orbit coupling is left out, which can move the gradients at and beside Lu. In our tests it moved some heavy elements' by next to nothing, and Bi's in Bi₂Se₃ by over half.", "The gradients are those of the magnetic state, whose order, uneven filling of the orbitals or slight distortion can give a site a gradient or an asymmetry that the structure's symmetry forbids. Where it makes a site's atoms differ, the largest is given. An NQR line leaves out the hyperfine field of that order, which would split it.", "The remaining notes are on the crystal's structure and ground state.", "r²SCAN can choose the wrong magnetic order, or give one to a crystal that really has none."], "caution": "The crystal's structure or ground state is in some doubt; see the notes after the results.", "structure": {"origin_choice": 2, "cell": {"a": 10.797}, "sites": [["Lu", "16c", 0, 0, 0], ["Fe", "8b", 0.375, 0.375, 0.375], ["S", "32e", 0.2474, 0.2474, 0.2474]], "relaxed_in": "r²SCAN", "starting_structure": "a measured one from the Crystallography Open Database"}, "values": {"sites": {"Lu": {"Vzz_1e21_V_per_m2": 3.19, "asymmetry": 0.58, "isotope": "175Lu", "quadrupole_coupling_size_MHz": 269, "highest_NQR_line_MHz": 55.7}, "Fe": {"Vzz_1e21_V_per_m2": 17.8, "asymmetry": 0.0}, "S": {"Vzz_1e21_V_per_m2": 4.45, "asymmetry": 0.18, "Vzz_axis": "along ⟨111⟩ (towards a neighbouring Fe)", "isotope": "33S", "quadrupole_coupling_size_MHz": 7.47, "highest_NQR_line_MHz": 3.75}}}, "ground_state": {"method": "r²SCAN", "program": "dft", "energy_above_hull_meV_per_atom": 49, "magnetic_order": "antiferromagnetic"}, "notes_on_the_results": {"notes": ["By Löwdin's projections, S's p orbital along the axis of Vzz holds 1.58 electrons, and the two across it 1.64 each on average. These counts move charge from anions to cations, so they compare only between sites with like neighbours, and to about 0.03 electron. In our tests an imbalance of under 0.2 electron followed the gradient poorly.", "The remaining notes are on the crystal's structure and ground state.", "In its magnetic order, a distortion strains the crystal by up to 0.6% and shifts atoms by up to 0.02 Å, which is averaged out in the structure that is given.", "Without a U, the gap in r²SCAN of a compound with moments on an open d shell can be several times too narrow."]}, "run_times": {"this_property": ["r²SCAN single point with electric field gradients (28 atoms, 72 k-points, spin-polarised): 35 s on 16 vCPUs (AMD EPYC).", "r²SCAN single point (28 atoms, 72 k-points, spin-polarised): 49 s on 16 vCPUs (AMD EPYC).", "Together these used 22 vCPU-minutes."]}}